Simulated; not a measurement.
{"formula": "Ir2Zn3Ga", "space_group": "C2/c", "property": "relaxed structure and formation energy", "method": {"name": "r²SCAN", "program": "dft", "known_error": "On alloys and other crystals with few anions or none in our tests, it missed measured formation enthalpies by 0.05 eV per atom and volumes by 1.5% on average. Its competing phases and elements may have used any of our builds. Put on one zero, their energies agreed within 0.13 meV per atom in nine of ten, but about one magnetic run in fifty ended in another state."}, "notes": ["A learned potential took the relaxation's first steps, and DFT finished it. No distortion of lower symmetry was looked for, except any that an order of spins or orbitals brings, so the crystal may be unstable against one.", "The values with spin–orbit coupling rest on a further run, with no atom moved. All the others leave it out.", "The hull is built from a list of measured and predicted phases of these elements, in the same method. Most of those were relaxed by a learned potential and then loosely by DFT, which in a few left the potential's cell as it was.", "In our tests the cohesive energies of 22 transition metals missed by 0.4 eV per atom on average, and a compound carries its elements' errors in proportion.", "The states at the Fermi level are averaged over about 0.1 eV.", "A label such as Zn1 counts that element's sites, in the structure's order.", "The formation energy is relative to fcc Ir, hcp Zn and α-Ga.", "Our list of phases has no other structure of this formula, so none was compared."], "structure": {"cell": {"a": 5.025, "b": 9.602, "c": 8.341, "beta": 103.42}, "sites": [["Ir", "8f", 0.1329, 0.1277, 0.0083], ["Zn", "4e", 0, 0.7198, 0.25], ["Zn", "8f", 0.1141, 0.3761, 0.463], ["Ga", "4e", 0, 0.0186, 0.25]], "relaxed_in": "r²SCAN", "before_relaxation": {"source": "a calculated one from the Alexandria database", "space_group": "C2/c", "cell": {"a": 5.074, "b": 9.703, "c": 8.423, "beta": 103.4}, "sites": [["Ir", "8f", 0.1326, 0.1275, 0.0078], ["Zn", "4e", 0, 0.7178, 0.25], ["Zn", "8f", 0.1114, 0.3759, 0.457], ["Ga", "4e", 0, 0.0201, 0.25]]}}, "values": {"formation_energy_eV_per_atom": -0.264, "energy_above_hull_meV_per_atom": 100, "cohesive_energy_eV_per_atom": 3.85, "band_gap_eV": 0.0, "states_at_fermi_level_per_eV_per_atom": 0.37, "unenhanced_sommerfeld_coefficient_mJ_per_K2_per_mol_of_atoms": 0.88, "density_g_per_cm3": 11.03, "volume_Å3_per_atom": 16.31, "magnetic_order": "none", "formation_energy_with_spin_orbit_eV_per_atom": -0.259, "band_gap_with_spin_orbit_eV": 0.0, "states_at_fermi_level_with_spin_orbit_per_eV_per_atom": 0.37, "dimensions_of_bonding": 3, "is_polar": false, "nearest_neighbours_Å": {"Ir–Ga": 2.5, "Ir–Zn": 2.53}, "neighbours": {"Ir": "2 Ga at 2.50 and 2.53 Å, 6 Zn at 2.53 to 2.73 Å and 2 Ir at 2.65 and 2.78 Å", "Zn1": "4 Ir (2 at 2.55 and 2 at 2.56 Å), 4 Zn (2 at 2.75 and 2 at 3.28 Å) and 3 Ga (1 at 2.87 and 2 at 3.17 Å)", "Zn2": "4 Ir at 2.53 to 2.73 Å, 4 Zn (3 at 2.75 to 2.78 and 1 at 3.28 Å) and 2 Ga at 2.89 and 3.22 Å", "Ga": "4 Ir (2 at 2.50 and 2 at 2.53 Å) and 7 Zn at 2.87 to 3.22 Å"}, "lowest_mixture_of_other_formulas": [{"formula": "Ir4Zn9", "space_group": "I4/mmm", "share_of_atoms": 0.684, "formation_energy_eV_per_atom": -0.305, "structure_is_from": "our own calculations"}, {"formula": "Ir6ZnGa9", "space_group": "P1", "share_of_atoms": 0.281, "formation_energy_eV_per_atom": -0.505, "structure_is_from": "our own calculations"}, {"formula": "Ir2ZnGa", "space_group": "Fm-3m", "share_of_atoms": 0.035, "formation_energy_eV_per_atom": -0.406, "structure_is_from": "the Materials Project"}], "energy_above_that_mixture_meV_per_atom": 100}, "notes_on_the_results": {"notes": ["No lower state came from starting with parallel or opposed spins."]}, "run_times": {"relaxation_and_ground_state": ["The learned potential PET-MAD, first guess at the structure, which DFT may not use (12 atoms): 15 s on 4 vCPUs (AMD EPYC).", "r²SCAN single point, 3 runs (12 atoms): from 21 s (192 k-points, light settings) to 22 s (196 k-points, light settings) on 4 vCPUs (Intel Xeon), summing to 65 s.", "r²SCAN single point, 9 runs: from 9 s (12 atoms, 480 k-points) to 21 s (12 atoms, 196 k-points, spin-polarised, light settings) on 16 vCPUs, summing to 2.1 min.", "r²SCAN relaxation, 2 runs (12 atoms): 19 s (245 k-points, 6 steps) and 21 s (480 k-points, 4 steps) on 16 vCPUs.", "r²SCAN single point with band energies (12 atoms, 245 k-points, bands at 330 k-points): 13 s on 16 vCPUs (AMD EPYC).", "r²SCAN single point with density of states (12 atoms, 96 k-points, 768-point k-mesh for the density of states): 11 s on 16 vCPUs (AMD EPYC).", "r²SCAN+SOC single point with density of states (12 atoms, 96 k-points, 768-point k-mesh for the density of states): 30 s on 16 vCPUs (AMD EPYC).", "Together these used 64 vCPU-minutes."]}}